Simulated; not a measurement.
{"formula": "NaLiMoF6", "space_group": "C2/c", "property": "refractive index and optical absorption", "method": {"name": "r²SCAN+U by independent particles, moved to HSE06's gap, without excitons, local fields, phonons or spin–orbit coupling", "program": "dft", "known_error": "We have no test on magnets, and in our tests on 54 other crystals with direct gaps over 1.2 eV, it missed the refractive index measured below the gap by 3% on average."}, "notes": ["In a magnet one shift for all transitions is crude, and those within an ion's own shell, which colour many such crystals, are missing.", "The onsets share the error of HSE06's gap. In our one test on a magnet of a 4d or 5d metal HSE06's gap was about 2 eV wider than the measured one, and in 44 magnetic insulators of 3d metals it missed by 0.7 eV on average.", "Coordinates of k are in the reciprocal axes of the conventional cell.", "The remaining notes are on the crystal's structure and ground state.", "The gap in r²SCAN+U may be too narrow, but a U on Mo or W can also open a gap in a crystal that is really a metal.", "r²SCAN+U can choose the wrong magnetic order, or give one to a crystal that really has none.", "With a U, an order of the d orbitals can distort a crystal far more than it really does."], "caution": "Some of these results are doubtful; see the notes after them.", "structure": {"cell": {"a": 5.318, "b": 8.945, "c": 9.678, "beta": 90.12}, "sites": [["Na", "4a", 0, 0, 0], ["Li", "4e", 0, 0.322, 0.25], ["Mo", "4e", 0, 0.6643, 0.25], ["F", "8f", 0.144, 0.4991, 0.8582], ["F", "8f", 0.17, 0.1866, 0.8619], ["F", "8f", 0.1792, 0.1726, 0.3594]], "relaxed_in": "r²SCAN+U (U = 2.7 eV on Mo)", "starting_structure": "a calculated one from the Alexandria database"}, "values": {"refractive_index_at_long_wavelengths": 1.53, "electronic_permittivity": 2.33, "refractive_index_at_589_nm": 1.54, "refractive_index_at_589_nm_by_polarisation": {"at 33° from c": 1.51, "at 33° from a": 1.56, "along b": 1.57}, "birefringence_at_long_wavelengths": 0.051, "birefringence_at_589_nm": 0.059, "abbe_number": null, "onset_of_direct_absorption_at_1_per_μm_eV": 5.47, "onset_above_band_gap_eV": 3.14, "onset_of_direct_absorption_at_10_per_μm_eV": 5.83, "direct_absorption_at_589_nm_per_μm": 0, "efficiency_of_an_ideal_solar_cell_0.5_μm_thick_by_direct_absorption_percent": 1.7}, "ground_state": {"method": "r²SCAN+U", "program": "dft", "energy_above_hull_meV_per_atom": 14, "magnetic_order": "ferromagnetic", "kind_of_order_is_decided_in_this_method": false}, "notes_on_the_results": {"notes": ["Every transition is moved up by 0.29 eV, which makes the least direct gap 2.35 eV, as in HSE06. That is also its band gap, to within 0.02 eV.", "The transition across r²SCAN+U's least direct gap, at the zone-boundary point k = (0, 1, 0), is forbidden or nearly so: its Kane energy 2|p|²/m is under 0.01 eV. No transition at that point up to 3.0 eV higher has a mean Kane energy of 1 eV.", "Direct absorption that is under 1 per μm, but can still matter in a thick piece, begins at the least direct gap of 2.35 eV.", "Some polarisation reaches 1 per μm at 2.45 eV, but from 2.53 to 5.20 eV none does, and only at 5.59 eV do they all. The first polarisation lies along b and the last at 42° from c, 90° apart. In between, the strongest absorption falls back to 0.00 per μm, at 2.74 eV.", "Up to 9 eV, the mean ε₂, smoothed by 0.1 eV, has peaks of 1.0 at 6.2 eV, 1.2 at 7.3 eV and 1.4 at 7.9 eV.", "The mean index doesn't rise from 656 nm to 486, where it is 1.54 and 1.53, so it has no Abbe number.", "Sunlight (AM1.5G) offers 8.5 mA/cm² above the band gap of 2.33 eV, of which a film 500 nm thick on a mirror, with no reflection at its front, absorbs 0.9. With only the radiative loss of a perfect absorber with that gap, a film's efficiency would be 1.7%.", "A weaker band lies below the main absorption, and the onset at 1 per μm may be either's.", "The remaining notes are on the crystal's structure and ground state.", "The crystal's relaxation began in space group P-31c with 18 atoms in the primitive cell, and didn't keep that symmetry.", "The magnetic order is undecided, since the lowest states are too close to rank with confidence."]}, "run_times": {"this_property": ["HSE06 single point with band energies, 2 runs (18 atoms, 32 k-points, bands at 4 k-points, spin-polarised): 59 s to 2.7 min each on 16 vCPUs (Intel Xeon).", "PBEsol+U single point, 2 runs (18 atoms, 12 k-points, spin-polarised): 12 to 16 s each on 4 vCPUs (Intel Xeon).", "PBEsol+U search for the lowest filling of the orbitals (18 atoms, 12 k-points, spin-polarised, light settings): 2.2 min on 4 vCPUs (Intel Xeon).", "r²SCAN+U single point with independent-particle optics (18 atoms, 180 k-points, 132 bands, k·p interpolation between the k-points, spin-polarised): 1.9 min on 16 vCPUs (Intel Xeon).", "r²SCAN+U single point with independent-particle optics (18 atoms, 180 k-points, 1 k-point for the optics, 36 empty bands, spin-polarised): 63 s on 16 vCPUs (Intel Xeon).", "Together these used 1.9 vCPU-hours."]}}